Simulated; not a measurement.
{"fragment": "CH3CHCH", "formula": "C3H5", "face": "ScSi(010)", "about": "Part of a network of reactions for the thermal atomic layer deposition of ScSi on itself. The slab was cut from the crystal at rev-vdW-DF2's lattice (a = 3.975, b = 9.870, c = 3.658 Å), and is 7.6 Å thick, with its lowest 50% of atoms held and Sc and Si outermost. In rev-vdW-DF2 it had the lowest surface energy of 26 endings of 9 low-index faces that aren't polar, each in its smallest cell, at chemical potentials midway between those of the film's equilibria with its two neighbouring solids. In rev-vdW-DF2's tests of this slab with Cl, CO and an adatom, a finer k-mesh than the energies' moved an energy of adsorption by up to 0.01 eV (0.6%), a wider cell (where the site was the same) by 0.007 eV (0.3%), and more held layers by 0.02 eV (1.1%), where the percentages are of those energies' mean size. Its low work function can bring the program's warning of density in the vacuum, but 7.5 Å more vacuum moved the energies of HN(CH₃)₂, CH₃ and Br by at most 0.001 eV (0.1% of their binding).", "method": "Plane-wave PAW DFT. rev-vdW-DF2 made the structures and vibrations, from starts that learned potentials proposed, and r²SCAN+rVV10, optB88-vdW and RPBE are single points on those structures. optB88-vdW is close kin to rev-vdW-DF2, so their agreement shows little, and RPBE has no dispersion, so it binds large fragments too weakly. A star marks what is adsorbed. Each fragment is alone in its cell on a clean face, where a film that grows is crowded and rough. Energies are electronic, with no zero-point energy unless they say so. The slab is Sc32Si32, with its lowest 32 atoms held, in a cell of 1.16 nm² by 25 Å, with a dipole correction. Its k-mesh is 2×2 shifted for structures and 3×3 for energies, which are extrapolated from a Gaussian smearing of 0.2 eV. Each energy had a search for lower electronic states. rev-vdW-DF2's also tested for a magnet, and the other methods have spin only where it found one. Free molecules and solids were relaxed in rev-vdW-DF2 too, in cells and meshes of their own, and each method has one cutoff for them and the slab. Atoms count as bonded within 1.22 times the sum of their covalent radii plus 0.1 Å, and hollows of different stacking aren't told apart. Wavenumbers are with the slab held still, so by the reduced mass the stretch of a bond to one of its atoms is too low, by up to about half where that atom is much the lighter.", "search": "The learned potential PET-MAD relaxed 112 starts, which were made by docking it at random sites. It then tried 64 changes to the lowest. Another learned potential relaxed 144 more starts. DFT relaxed 5 of the proposed structures.", "known_errors": ["Against 9 binding energies of H, O and small molecules on Ru, Rh and Ir, derived from measurements, the mean absolute error was 0.33 eV (29% of the mean size) in rev-vdW-DF2, 0.49 (43%) in r²SCAN+rVV10, 0.33 (29%) in optB88-vdW and 0.29 (25%) in RPBE. In rev-vdW-DF2, all of them were too strong. RPBE's error is mostly that of NH₃ and two alkanes, which it binds too weakly or not at all. In rev-vdW-DF2, 7 differences between them of over 0.2 eV (0.61 on average) were 25% off, and 100% had the right sign. So rev-vdW-DF2 missed our pass mark (0.2 eV and 25%, with differences under 50% off and 85% right in sign). Trends between faces are barely tested. No measured case had a halogen, a precursor or a large ligand, or was on Mo or a compound.", "A random 75 early fragments were searched again, about three times as hard and from another seed. In rev-vdW-DF2 that found a state over 0.1 eV lower (3% of a mean formation energy) in 6 of them, by at most 0.8 eV. The larger ones among them had had about 50 to 65 starts on PET-MAD, where later ones have 112."], "formation_energy_eV": {"reaction": "3 CH4(g) → CH3CHCH* + 3.5 H2(g)", "rev-vdW-DF2": 2.4, "r²SCAN+rVV10": 2.69, "optB88-vdW": 2.28, "RPBE": 3.14, "range": "0.86 eV, 33% of their mean size (0.41 eV without RPBE)", "signs": "agree"}, "in_rev-vdW-DF2": {"bonded": "C to 2 Sc; C to 1 Sc", "bonds_to_the_slab_Å": {"C1–Sc(s)": [2.33, 2.58], "C3–Sc(s)": [2.55]}, "own_bonds_Å": {"C1–H2": 1.11, "C1–C3": 1.36, "C3–H4": 1.12, "C3–C5": 1.5, "C5–H6": 1.1, "C5–H7": 1.1, "C5–H8": 1.1}, "bader_charge_e": -0.75, "bader_charges_e": {"C1": -0.49, "H2": -0.03, "C3": -0.19, "H4": -0.05, "C5": 0.03, "H6": -0.01, "H7": 0.0, "H8": -0.0}, "work_function_eV": {"clean": 2.93, "with_it": 3.03}, "d_band_centre_of_the_bonded_atoms_when_clean_eV": 1.38, "largest_move_of_a_slab_atom_Å": 0.22, "wavenumbers_cm-1": "59 87 128 155 187 227 290 493 684 885 957 999 1015 1151 1272 1349 1423 1426 1524 2757 2844 2909 2954 3008", "poses_and_their_eV_above_it_on_the_structures_mesh": [["C to 2 Sc; C to 1 Sc", 0.0], ["C to 2 Sc and 1 Si; C to 2 Sc; H to 1 Sc (×2); C to 1 Sc", 0.1], ["C to 2 Sc; C to 1 Sc", 0.22], ["C to 2 Sc; C to 1 Sc", 0.23], ["C to 1 Sc (×2); H to 1 Sc (×2)", 0.29]], "structure_Å": "C1 0.00 0.00 1.93; H2 0.43 -0.89 2.45; C3 0.33 1.16 2.55; H4 -0.09 2.12 2.14; C5 1.15 1.35 3.80; H6 2.03 1.99 3.61; H7 0.56 1.86 4.58; H8 1.49 0.39 4.20; Sc(s) 1.08 1.52 0.15; Sc(s) -1.18 -0.93 0.15"}, "run_times": ["a search for a fragment's poses with the learned potential PET-MAD (72 atoms): 406 s on 16 vCPUs (AMD EPYC).", "relaxations with a learned potential, and not DFT (72 atoms): 23 s on one shared H100.", "rev-vdW-DF2 relaxation of a slab, 6 runs (64 to 72 atoms): 66 to 766 s each on 16 vCPUs (AMD EPYC, Intel Xeon).", "rev-vdW-DF2 single point on a slab, with a search for lower electronic states, 3 runs (64 to 72 atoms): 26 to 269 s each on 16 vCPUs (AMD EPYC, Intel Xeon).", "r²SCAN+rVV10 single point on a slab, with a search for lower electronic states, 2 runs (64 to 72 atoms): 99 to 116 s each on 16 vCPUs (AMD EPYC).", "optB88-vdW single point on a slab, with a search for lower electronic states, 2 runs (64 to 72 atoms): 34 to 46 s each on 16 vCPUs (AMD EPYC).", "RPBE single point on a slab, with a search for lower electronic states, 2 runs (64 to 72 atoms): 48 to 59 s each on 16 vCPUs (Intel Xeon).", "rev-vdW-DF2 force constants of an adsorbate by finite differences in the DFT code, 2 runs (72 atoms): 462 to 489 s each on 16 vCPUs (Intel Xeon)."]}